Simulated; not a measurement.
{"formula": "CuCrZrSe4", "space_group": "Imma", "property": "magnetic ground state among collinear orders", "method": {"name": "r²SCAN", "program": "dft", "known_error": "On insulators without a U in our tests, it told rightly whether a magnet has a net moment or is an antiferromagnet in 124 of 135, missed measured ordered moments by 0.4 μB on average, and gave an order to 9 of 22 that really have none. Its competing phases and elements may have used any of our builds. Put on one zero, their energies agreed within 0.13 meV per atom in nine of ten, but about one magnetic run in fifty ended in another state."}, "notes": ["The moments are spins alone, and a site's is that within a sphere whose radius is about 0.4 of its atom's shortest bond.", "A label such as Se2 counts that element's sites, in the structure's order."], "caution": "Some of these results are doubtful; see the notes after them.", "structure": {"cell": {"a": 7.565, "b": 7.607, "c": 10.658}, "sites": [["Cu", "4e", 0, 0.25, 0.6206], ["Cr", "4a", 0, 0, 0], ["Zr", "4c", 0.25, 0.25, 0.25], ["Se", "8h", 0, -0.0004, 0.7577], ["Se", "8i", 0.2306, 0.25, 0.9985]], "relaxed_in": "r²SCAN", "starting_structure": "a calculated one from the Materials Project"}, "values": {"magnetic_order": "antiferromagnetic", "kind_of_order_is_decided_in_this_method": true, "net_moment_μB_per_formula_unit": 0.0, "site_moments_μB": {"Cr": [2.95, -2.95], "Se2": [0.06, -0.06]}, "list_of_orders": [{"order": "the ground state's order (spins opposed in none of the Cr–Cr pairs at 3.80 Å and all at 6.53 Å)", "energy_meV_per_magnetic_atom": -10.0}, {"order": "spins opposed in none of the Cr–Cr pairs at 3.80 Å and half at 6.53 Å", "energy_meV_per_magnetic_atom": -5.9}, {"order": "parallel spins", "energy_meV_per_magnetic_atom": 0}, {"order": "spins opposed in half of the Cr–Cr pairs at 3.80 Å and half at 6.53 Å", "energy_meV_per_magnetic_atom": 4.0}, {"order": "spins opposed in all of the Cr–Cr pairs at 3.80 Å and none at 6.53 Å", "energy_meV_per_magnetic_atom": 15.0}]}, "ground_state": {"method": "r²SCAN", "program": "dft", "energy_above_hull_meV_per_atom": 9}, "notes_on_the_results": {"notes": ["By their coarse meshes of k-points, the list's energies can be several meV off.", "Spins are parallel out to 3.80 Å, and opposed in all of the Cr–Cr pairs at 6.53 Å and in 4/5 at 7.56 Å. The spins form alternating (001) layers, 5.3 Å apart.", "This is the lowest state found from eight collinear starts. The list's distances and energies, per Cr, are from rougher runs with fewer k-points, on the structure relaxed from parallel spins. With the full k-points, and relaxed only where that promised a gain, this state lies 10.2 meV per Cr below parallel spins. Relaxing this order promised next to no gain, so its structure is the one to which the parallel start relaxed. The list leaves out further states, from +18.1 up.", "Calculated moments can open a gap as narrow as this crystal's in one that is really a metal, as r²SCAN's do in TaSe₂, though a real gap may also be wider."]}}